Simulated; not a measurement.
{"formula": "CuUCl6", "space_group": "C2/m", "property": "magnetic ground state among collinear orders", "method": {"name": "r²SCAN+rVV10", "program": "dft", "known_error": "On compounds of Ce, Yb and the actinides in our tests, it told rightly whether a magnet has a net moment or is an antiferromagnet in 29 of 41, and gave moments to 30 of 43 that have no magnetic order. Its competing phases and elements may have used any of our builds. Put on one zero, their energies agreed within 0.13 meV per atom in nine of ten, but about one magnetic run in fifty ended in another state."}, "notes": ["The moments are spins alone, and a site's is that within a sphere whose radius is about 0.4 of its atom's shortest bond.", "A label such as Cl1 counts that element's sites, in the structure's order.", "The values with spin–orbit coupling rest on a further run, with no atom moved and the spins started along c. All the others leave it out. A small change in an actinide's spin doesn't show that the coupling matters little.", "r²SCAN binds monovalent Cu in halides too weakly against divalent Cu and the metal, by 0.3 to 0.5 eV for each Cu atom in our tests against measurement. So it makes the real CuCl, CuBr and CuI unstable, and halides with less Cu too stable.", "A partly filled 5f shell has several states in r²SCAN, and a calculation can end in one that is up to 0.1 eV per atom above the lowest, with another gap and another ranking of the magnetic orders. In our tests against measurement, r²SCAN bound uranium's fluorides and chlorides too strongly, by 0.06 to 0.24 eV per atom, and most at its highest valences.", "The moments on uranium are the spins alone, without the orbital moment, which opposes the spin and is usually as large or larger. The real moments on uranium, and their order, may be quite different, or they may vanish.", "r²SCAN puts the filled 5f levels of uranium too high and the empty ones too low, so the real gap may be much wider than r²SCAN's, as it was by 1.5 to 2 eV in our tests of three dioxides."], "caution": "Some of these results are doubtful; see the notes after them.", "structure": {"cell": {"a": 6.2, "b": 11.037, "c": 6.201, "beta": 110.31}, "sites": [["Cu", "2a", 0, 0, 0], ["U", "2d", 0, 0.5, 0.5], ["Cl", "4i", 0.2522, 0, 0.7482], ["Cl", "8j", 0.2403, 0.1608, 0.2407]], "relaxed_in": "r²SCAN+rVV10", "starting_structure": "a calculated one from the Alexandria database"}, "values": {"magnetic_order": "ferromagnetic", "kind_of_order_is_decided_in_this_method": false, "net_moment_μB_per_formula_unit": 1.0, "magnetisation_T": 0.059, "site_moments_μB": {"Cu": -0.11, "U": 1.19, "Cl1": -0.04, "Cl2": -0.04}, "with_spin_orbit": {"sizes_of_spin_moments_μB": {"U": 1.08}, "net_spin_moment_μB_per_formula_unit": 0.93}, "without_it_on_the_same_k_points": {"sizes_of_spin_moments_μB": {"U": 1.19}, "net_spin_moment_μB_per_formula_unit": 1.0}, "list_of_orders": [{"order": "parallel spins", "energy_meV_per_magnetic_atom": 0}, {"order": "spins opposed in none of the U–U pairs at 6.20 Å and all at 6.33 Å", "energy_meV_per_magnetic_atom": 0.1}, {"order": "spins opposed in half of the U–U pairs at 6.20 Å and none at 6.33 Å", "energy_meV_per_magnetic_atom": 2.5}, {"order": "spins opposed in half of the U–U pairs at 6.20 Å and half at 6.33 Å", "energy_meV_per_magnetic_atom": 2.5}, {"order": "spins opposed in all of the U–U pairs at 6.20 Å and half at 6.33 Å", "energy_meV_per_magnetic_atom": 3.0}]}, "ground_state": {"method": "r²SCAN+rVV10", "program": "dft", "energy_above_hull_meV_per_atom": 19}, "notes_on_the_results": {"notes": ["By their coarse meshes of k-points, the list's energies can be several meV off.", "Another structure of this formula, one built by analogy with a form of RbUCl₆, in space group Cm, lies 18 meV per atom below the crystal.", "The magnetic order is undecided, since the lowest states are too close to rank with confidence. One of them has opposed spins and no net moment, and the values are for another.", "This is the lowest state found from 11 collinear starts. The list's distances and energies, per U, are from rougher runs with fewer k-points, on the structure relaxed from parallel spins. With the full k-points, and relaxed only where that promised a gain, the best other state lies 0.1 meV per U higher. In the rougher runs, an opposed order at +2.6 meV per U has a gap in r²SCAN+rVV10 that is 0.22 eV wider than parallel spins'. The list leaves out further states, from +2.6 up."]}}